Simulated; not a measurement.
{"formula": "Tl2Cd2(SO4)3", "space_group": "P2_13", "property": "relaxed structure and ground state", "method": {"name": "r²SCAN", "program": "dft", "spin_orbit_shift_from": {"band gap": "r²SCAN+SOC", "formation energy": "r²SCAN+SOC"}, "in_general": "The crystal is relaxed with density functional theory in a plane-wave PAW code, using r²SCAN, a meta-GGA functional, with spin. DFT starts from a learned potential's guess (PET-MAD or PET-OMat) where that lies near the starting structure, and from the starting structure too where the guess goes far. A few collinear magnetic orders are tried wherever a moment survives, and the relaxation keeps the starting symmetry unless such an order lowers it. All this is at 0 K, for perfectly ordered crystals, without zero-point energy, spin–orbit coupling, a Hubbard U or long-range dispersion forces.", "caveats": ["The edges weren't searched for, so the gap with spin–orbit coupling may be narrower."]}, "values": {"volume_Å3_per_atom": 14.84, "density_g_per_cm3": 5.43, "formation_energy_eV_per_atom": -1.484, "cohesive_energy_eV_per_atom": 4.08, "band_gap_eV": 5.0, "least_direct_gap_eV": 5.09, "formation_energy_with_spin_orbit_eV_per_atom": -1.462, "band_gap_with_spin_orbit_eV": 4.73, "magnetic_order": "none"}, "structure": {"cell": {"a": 10.408}, "sites": [["Tl", "4a", 0.0537, 0.0537, 0.0537], ["Tl", "4a", 0.8185, 0.8185, 0.8185], ["Cd", "4a", 0.3312, 0.3312, 0.3312], ["Cd", "4a", 0.5866, 0.5866, 0.5866], ["S", "12b", 0.0132, 0.2255, 0.3758], ["O", "12b", 0.0046, 0.5922, 0.1727], ["O", "12b", 0.0093, 0.068, 0.7472], ["O", "12b", 0.0274, 0.8168, 0.2245], ["O", "12b", 0.088, 0.8511, 0.7464]], "relaxed_in": "r²SCAN", "starting_structure": "a measured one from the Crystallography Open Database", "before_relaxation": {"space_group": "P2_13", "cell": {"a": 10.421}, "sites": [["Tl", "4a", 0.0518, 0.0518, 0.0518], ["Tl", "4a", 0.8175, 0.8175, 0.8175], ["Cd", "4a", 0.3322, 0.3322, 0.3322], ["Cd", "4a", 0.5896, 0.5896, 0.5896], ["S", "12b", 0.0141, 0.2222, 0.3758], ["O", "12b", 0.0001, 0.5958, 0.1732], ["O", "12b", 0.0121, 0.061, 0.741], ["O", "12b", 0.038, 0.8161, 0.218], ["O", "12b", 0.0981, 0.8553, 0.747]]}}, "measured": ["Measured at 295 K: a = 10.421 Å (Guelylah et al., Acta Crystallographica C, 1996; COD 2005699). The relaxed volume is 0.4% smaller. In the measured cell, the relaxed fractional coordinates put every atom within 0.13 Å of its measured place. One S atom's 4 nearest O in the measured crystal lie at a mean of 1.43 Å, and in the relaxed one the same atoms lie at a mean of 1.48 Å. Either the calculation or the measurement may be at fault, since published coordinates are often much less sure than the cell."], "notes_on_the_results": {"notes": ["Relaxed Tl₂Cd₂(SO₄)₃: space group P2_13, 76 atoms in the primitive cell, 14.84 Å³ per atom, 5.43 g/cm³", "Neighbours: Tl1 has 9 O (3 at 2.94, 3 at 3.05 and 3 at 3.23 Å) [3 more O at 3.68 Å]. Tl2 has 15 O at 2.92 to 3.40 Å. Cd1 and Cd2 have 6 O at 2.26 to 2.29 Å [CdO₆ octahedron, angles 81 to 98°]. S has 4 O (1 at 1.47, 2 at 1.48 and 1 at 1.49 Å). O1 has 1 S at 1.49 Å, 1 Cd at 2.27 Å (S–O–Cd 125°) and 2 Tl at 2.94 and 3.40 Å. O2 has 1 S at 1.48 Å, 1 Cd at 2.28 Å (S–O–Cd 150°) and 3 Tl (1 at 3.23, 1 at 3.24 and 1 at 3.35 Å). O3 has 1 S at 1.47 Å, 1 Cd at 2.29 Å (S–O–Cd 165°) and 2 Tl at 3.05 and 3.37 Å. O4 has 1 S at 1.48 Å, 1 Cd at 2.26 Å (S–O–Cd 140°) and 1 Tl at 2.92 Å. The shortest Tl–S distance is 3.53 Å and Tl–Cd 3.97 Å.", "Formation energy: −1.484 eV per atom, from hcp Tl (space group P6_3/mmc), hcp Cd (space group P6_3/mmc), orthorhombic S₈ (space group Fddd) and O₂ molecules.", "Magnetism: no moments survive from a start with parallel spins.", "Band gap (r²SCAN): 5.00 eV, indirect, from a point near k = (0.11, 0.11, 0.11) to R. The least direct gap is 5.09 eV, at a point near k = (0.44, 0.44, 0.44). Here k is in the reciprocal axes of the conventional cell.", "Band gap in r²SCAN, with spin–orbit coupling: 4.73 eV, against 5.00 eV without it. The edges weren't searched for, so the gap with it may be narrower. With it the least direct gap is 4.76 eV.", "In r²SCAN the coupling raises the formation energy by 0.022 eV per atom, to −1.462."]}, "run_times": {"this_calculation": ["The learned potential PET-MAD, first guess at the structure, which DFT may not use (76 atoms): 19 s on 4 vCPUs (AMD EPYC).", "r²SCAN single point (76 atoms, 3×3×3 k-mesh, spin-polarised): 8 s on one H100 GPU.", "r²SCAN single point (76 atoms, 2×2×2 k-mesh): 86 s on 4 vCPUs (Intel Xeon Platinum 8488C).", "r²SCAN relaxation (76 atoms, 3×3×3 k-mesh, 9 steps): 27 min on 4 vCPUs (Intel Xeon Platinum 8488C).", "r²SCAN relaxation (76 atoms, 32 k-points, 2 steps): 6 s on one H100 GPU.", "r²SCAN single point with band energies (76 atoms, 3×3×3 k-mesh, bands at 19 k-points): 8 s on one H100 GPU.", "r²SCAN single point with band energies (76 atoms, 3×3×3 k-mesh, bands at 9 k-points): 4.9 min on 4 vCPUs (Intel Xeon 6975P-C).", "r²SCAN+SOC single point with band energies, 2 runs (76 atoms, 2×2×2 k-mesh, bands at 10 k-points): 13 to 15 min each on 16 vCPUs (AMD EPYC).", "Together these used 9.6 vCPU-hours and 22 s of an H100."]}}